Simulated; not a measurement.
{"fragment": "ScI3", "formula": "ScI3", "covered_by": "Al*, 19 in the cell, or 16.4 a nm²", "face": "Al₃Sc(111)", "about": "Part of a network of reactions for the thermal atomic layer deposition of Al3Sc on itself. The slab was cut from the crystal at rev-vdW-DF2's lattice (a = 4.094 Å), and is 7.3 Å thick, with its lowest 50% of atoms held and Al and Sc outermost. In rev-vdW-DF2 it had the lowest surface energy of 9 endings of 5 low-index faces that aren't polar, each in its smallest cell, at chemical potentials midway between those of the film's equilibria with its two neighbouring solids. In rev-vdW-DF2's tests of this slab with Cl, CO and an adatom, a finer k-mesh than the energies' moved an energy of adsorption by up to 0.03 eV (2.3%), a wider cell (where the site was the same) by 0.04 eV (2.8%), and more held layers by 0.11 eV (7.6%), where the percentages are of those energies' mean size.", "method": "Plane-wave PAW DFT in our DFT code. rev-vdW-DF2 made the structures and vibrations, from starts that learned potentials proposed, and r²SCAN+rVV10, optB88-vdW and RPBE are single points on those structures. optB88-vdW is close kin to rev-vdW-DF2, so their agreement shows little. RPBE has no dispersion, so it binds large fragments too weakly, to the slab and to each other. A star marks what is adsorbed. Energies are electronic, with no zero-point energy unless they say so. PET-MAD ran with D3 dispersion. The slab is Al48Sc16, with its lowest 32 atoms held, in a cell of 1.16 nm² by 27.5 Å, with a dipole correction. Its k-mesh is 2×2 shifted for structures and 3×3 shifted for energies, which are extrapolated from a Gaussian smearing of 0.2 eV. Each energy had a search for lower electronic states. rev-vdW-DF2's also tested for a magnet, and the other methods have spin only where it found one. In a bond or a structure the slab's atoms are marked (s) and the layer's (l), and z is from the slab's highest atom under the layer alone. Atoms count as bonded within 1.22 times the sum of their covalent radii plus 0.1 Å, and hollows of different stacking aren't told apart. Wavenumbers are with the slab held still, so by the reduced mass the stretch of a bond to one of its atoms is too low, by up to about half where that atom is much the lighter. The layer is held still too, so the stretch of a heavy atom's bond to one of its light atoms can be several times too low. The layer serves as the surface. Its atoms stay near their places in the lowest arrangement found in which all touch the slab, and none of the slab's moves by over about 1.8 Å. Each energy is taken against that layer alone. Whatever the equation names is added to the whole layer. Whether such a layer would form, or last at a process's temperature, isn't tested here.", "the_layer_alone_in_rev-vdW-DF2": {"copies_by_their_bonds": {"Al to 2 Al and 1 Sc": 5, "Al to 1 Al": 5, "Al to 1 Al and 1 Sc": 4, "Al to 1 Sc": 2, "Al to 3 Al": 2, "Al to 2 Al": 1}, "contacts_of_bonding_length_between_copies": {"Al–Al": 57}}, "known_errors": ["Against 9 binding energies of H, O and small molecules on Ru, Rh and Ir, derived from measurements, the mean absolute error was 0.33 eV (29% of the mean size) in rev-vdW-DF2, 0.49 (43%) in r²SCAN+rVV10, 0.33 (29%) in optB88-vdW and 0.29 (25%) in RPBE. In rev-vdW-DF2, all of them were too strong. RPBE's error is mostly that of NH₃ and two alkanes, which it binds too weakly or not at all. In rev-vdW-DF2, 7 differences between them of over 0.2 eV (0.61 on average) were 25% off, and 100% had the right sign. So rev-vdW-DF2 missed our pass mark (0.2 eV and 25%, with differences under 50% off and 85% right in sign). Trends between faces are barely tested. No measured case had a halogen, a precursor or a large ligand, or was on Mo or a compound.", "In all 26 whole reactions that were checked against tabulated enthalpies (of metal halides, carbonyls and RuO₄), all four methods put the way from the gaseous precursor to the film too far uphill, by a mean 1.6 to 1.9 eV a molecule (47% to 57% of the mean size). Their spread doesn't show this error, and how it's shared among the steps is unknown.", "That check is of clean faces. Among spectators only two values were checked, water's binding among O on Ru and CO's barrier to burning among O on Rh (with 0.44 of a layer, against the measured 0.5), and the mean absolute error was 0.18 eV (20% of the mean size) in rev-vdW-DF2, 0.33 (37%) in r²SCAN+rVV10, 0.18 (21%) in optB88-vdW and 0.27 (30%) in RPBE. These are too few for a pass.", "A lower arrangement may exist. A fragment that is no step's reactant has seldom had such a start.", "Of 161 random states and tops on covered faces, a search twice as long from another seed found one lower by over 0.1 eV for 29 (18%), by 1.12 eV at most, and only a higher one for 25. It found one for 1 of the 2 that had none.", "In 14 random cases with no spin in the narrower cells, VASP's r²SCAN+rVV10 gave the saddles' heights over their two ends within 0.008 eV of this program's on average (1.0% of their mean size), and 0.04 eV at worst."], "search": "The learned potential PET-MAD relaxed 112 starts, and then 64 changes to the lowest. The starts brought the free molecule down onto the layer, and as that could bond its centre to the surface, 48 more were docked. Another learned potential relaxed the lowest again, with more starts. DFT relaxed 3 of the proposed structures.", "reaction": "ScI3(g) → ScI3*", "its_energy_eV": {"covered": {"rev-vdW-DF2": -3.23, "r²SCAN+rVV10": -3.07, "optB88-vdW": -3.35, "RPBE": -2.04, "range": "1.31 eV, 45% of their mean size (0.28 eV without RPBE)", "signs": "agree"}, "clean": {"rev-vdW-DF2": -3.6, "r²SCAN+rVV10": -3.71, "optB88-vdW": -3.65, "RPBE": -2.21}}, "rise_from_the_clean_face_eV": {"rev-vdW-DF2": 0.37, "r²SCAN+rVV10": 0.64, "optB88-vdW": 0.3, "RPBE": 0.17, "range": "0.47 eV, 127% of their mean size (0.34 eV without RPBE)", "signs": "agree"}, "in_rev-vdW-DF2": {"bonded": "Sc to 7 Al; I to 1 Al (×3)", "bonded_on_the_clean_face": "Sc to 3 Al; I to 1 Sc (×3)", "bonds_to_the_slab_Å": {"Sc1–Al(l)": [2.88, 3.0, 3.01, 3.02, 3.04, 3.08, 3.29], "I2–Al(l)": [2.72], "I3–Al(l)": [2.67], "I4–Al(l)": [2.69]}, "own_bonds_Å": {"Sc1–I2": 2.93, "Sc1–I3": 2.96, "Sc1–I4": 2.94}, "bader_charge_e": -0.62, "bader_charges_e": {"Sc1": 1.43, "I2": -0.68, "I3": -0.69, "I4": -0.68}, "work_function_eV": {"the_layer_alone": 4.2, "with_it": 4.42}, "structure_Å": "Sc1 0.00 0.00 4.59; I2 2.27 1.15 6.06; I3 0.22 -2.56 6.06; I4 -2.45 0.76 6.03; Al(l) 1.76 -0.75 2.28; Al(l) -0.16 1.29 2.03; Al(l) -2.57 1.17 3.37; Al(l) 0.27 -2.76 3.40; Al(l) -1.56 -1.09 2.26; Al(l) -0.29 3.20 3.86; Al(l) 2.19 1.74 3.41"}, "doubts": ["Some of these results are doubtful; see the notes after them."], "notes_on_the_results": {"doubts": ["ScI3* moves distant atoms of the slab or the layer by up to 0.58 Å, so its energy may include a change of the face itself."]}, "run_times": ["a search for a fragment's layers with the learned potential PET-MAD (84 atoms): 1,716 s on 16 vCPUs (AMD EPYC).", "anneals by molecular dynamics, and relaxations with a learned potential, and not DFT (83 atoms): 96 s on one shared H100.", "relaxations with a learned potential, and not DFT, 2 runs (83 to 87 atoms): 1 to 14 s each on one shared H100.", "rev-vdW-DF2 relaxation of a slab in our DFT code, 8 runs (83 to 87 atoms): 60 to 143 s each on 16 vCPUs (AMD EPYC, Intel Xeon).", "rev-vdW-DF2 single point on a slab in our DFT code, with a search for lower electronic states, 4 runs (83 to 87 atoms): 43 to 574 s each on 16 vCPUs (AMD EPYC, Intel Xeon).", "a search for a fragment's poses with the learned potential PET-MAD (87 atoms): 945 s on 16 vCPUs (Intel Xeon).", "r²SCAN+rVV10 single point on a slab in our DFT code, with a search for lower electronic states, 2 runs (83 to 87 atoms): 122 to 211 s each on 16 vCPUs (Intel Xeon).", "optB88-vdW single point on a slab in our DFT code, with a search for lower electronic states, 2 runs (83 to 87 atoms): 30 to 40 s each on 16 vCPUs (AMD EPYC).", "RPBE single point on a slab in our DFT code, with a search for lower electronic states, 2 runs (83 to 87 atoms): 27 to 32 s each on 16 vCPUs (AMD EPYC, Intel Xeon).", "rev-vdW-DF2 force constants of an adsorbate by finite differences in our DFT code (87 atoms): 300 s on 16 vCPUs (Intel Xeon)."]}